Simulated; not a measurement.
{"formula": "CaHoCuSe2S", "space_group": "Cmcm", "property": "relaxed structure and formation energy", "method": {"name": "r²SCAN", "program": "our DFT code", "known_error": "On compounds of trivalent lanthanides with 4f in the core in our tests, it missed measured volumes by 1.5% and five formation enthalpies by 0.1 eV per atom on average. Its competing phases and elements may have used any of our builds. Put on one zero, their energies agreed within 0.13 meV per atom in nine of ten, but about one magnetic run in fifty ended in another state."}, "notes": ["A learned potential took the relaxation's first steps, and DFT finished it. No distortion of lower symmetry was looked for, except any that an order of spins or orbitals brings, so the crystal may be unstable against one.", "The hull is built from a list of measured and predicted phases of these elements, in the same method. Most of those were relaxed by a learned potential and then loosely by DFT, which in a few left the potential's cell as it was.", "Our list of phases has no other structure of this formula, so none was compared.", "Ho is calculated as trivalent, with its 4f electrons held in the core, so their moment and levels are left out. Its PAW file is pslibrary's, regenerated with an added f projector that was set by agreement with VASP.", "Holding 4f in the core leaves false steps in formation energy from one lanthanide to the next. The energy above the hull mostly cancels these steps. A frozen 4f shell overstates the lanthanides' contraction. In our r²SCAN tests against measured cells, insulators' volumes were typically 2% too large with Pr or Nd and 1 to 2% too small with Dy to Tm, against 0.5% too large with Y, La or Lu.", "r²SCAN puts Cu's and Ag's filled d levels too high, so such a compound's gap is typically 0.6 to 1.1 eV too narrow, and can close."], "structure": {"cell": {"a": 3.941, "b": 12.992, "c": 10.235}, "sites": [["Ca", "4c", 0, 0.2578, 0.25], ["Ho", "4a", 0, 0, 0], ["Cu", "4c", 0, 0.5209, 0.25], ["Se", "8f", 0, 0.3552, 0.5706], ["S", "4c", 0, 0.9201, 0.25]], "relaxed_in": "r²SCAN", "before_relaxation": {"source": "a calculated one from the Open Quantum Materials Database", "space_group": "Cmcm", "cell": {"a": 3.933, "b": 13.123, "c": 10.196}, "sites": [["Ca", "4c", 0, 0.2596, 0.25], ["Ho", "4a", 0, 0, 0], ["Cu", "4c", 0, 0.5229, 0.25], ["Se", "8f", 0, 0.3534, 0.569], ["S", "4c", 0, 0.9203, 0.25]]}}, "values": {"formation_energy_eV_per_atom": -1.796, "energy_above_hull_meV_per_atom": 0, "band_gap_eV": 1.33, "gap_is_direct": false, "least_direct_gap_eV": 1.65, "density_g_per_cm3": 5.81, "volume_Å3_per_atom": 21.84, "magnetic_order_without_4f_moments": "none", "dimensions_of_bonding": 3, "is_polar": false, "nearest_neighbours_Å": {"Cu–S": 2.37, "Cu–Se": 2.44, "Ho–S": 2.76, "Ca–S": 2.89}, "neighbours": {"Ca": "2 S at 2.89 Å, 6 Se (4 at 3.07 and 2 at 3.52 Å) and 1 Cu at 3.42 Å", "Ho": "2 S at 2.76 Å, 4 Se at 2.82 Å and 4 Cu at 3.24 Å [HoS₂Se₄ octahedron]", "Cu": "2 S at 2.37 Å, 2 Se at 2.44 Å and 4 Ho at 3.24 Å [CuS₂Se₂ tetrahedron, angles 98 to 113°]", "Se": "1 Cu at 2.44 Å, 2 Ho at 2.82 Å and 3 Ca (2 at 3.07 and 1 at 3.52 Å)", "S": "2 Cu at 2.37 Å (113° apart), 2 Ho at 2.76 Å and 2 Ca at 2.89 Å"}, "shortest_distances_of_other_pairs_Å": {"Ca–Ca": 3.94, "Ho–Ho": 3.94, "Cu–Cu": 3.94}, "lowest_mixture_of_other_formulas": [{"formula": "CaHoCuSe3", "space_group": "Pnma", "share_of_atoms": 0.667, "formation_energy_eV_per_atom": -1.74, "structure_is_from": "OQMD"}, {"formula": "CaHoCuS3", "space_group": "Pnma", "share_of_atoms": 0.333, "formation_energy_eV_per_atom": -1.908, "structure_is_from": "OQMD"}], "energy_above_that_mixture_meV_per_atom": 0}, "notes_on_the_results": {"notes": ["Through its 6 Se and 2 S, Ca shares faces with 2 Ca, edges with 4 Ca, 6 Ho and 3 Cu, and corners with 4 Ho and 4 Cu. Through its 4 Se and 2 S, Ho shares edges with 6 Ca, 2 Ho and 4 Cu, and corners with 4 Ca and 2 Ho (Ho–S–Ho 136°). Through its 2 Se and 2 S, Cu shares edges with 3 Ca and 4 Ho, and corners with 4 Ca and 2 Cu (Cu–S–Cu 113°).", "The formation energy is relative to fcc Ca, hcp Ho (taken without spin, though weak 5d moments would lower that metal by about 20 meV per atom in r²SCAN with 4f frozen), fcc Cu, trigonal Se and orthorhombic S₈.", "No moments survive from a start with parallel spins.", "The band gap is indirect, from Γ to the zone-boundary point k = (0, 1, 0). The least direct gap lies at the zone-boundary point k = (0, 1, 0). Here k is in the reciprocal axes of the conventional cell."]}, "run_times": {"relaxation_and_ground_state": ["The learned potential PET-OMat, first guess at the structure, which DFT may not use (12 atoms): 11 s on 4 vCPUs (Intel Xeon).", "Our DFT code, r²SCAN single point, 2 runs (12 atoms): 21 s (48 k-points, spin-polarised) and 28 s (180 k-points) on 4 vCPUs (Intel Xeon).", "Our DFT code, r²SCAN relaxation (12 atoms, 48 k-points, 6 steps): 23 s on 4 vCPUs (Intel Xeon).", "Our DFT code, r²SCAN single point with band energies, 2 runs (12 atoms, 48 k-points): 17 s (bands at 8 k-points) and 30 s (bands at 50 k-points) on 4 vCPUs (Intel Xeon).", "Together these used 8.7 vCPU-minutes."]}}